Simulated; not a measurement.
{"material": "CrB₂ on 3C-SiC(110)", "family": "contacts to silicon carbide", "design": {"semiconductor": "3C-SiC", "face": "(110)", "contact": "CrB2"}, "method": "Our DFT code. The contact is strained by up to 7% to fit the semiconductor's face, in up to eight orientations. For each, the learned potential PET-MAD searches where the two crystals end and how their outer atoms lie. Cells are ranked by its interface energy plus its energy for straining 1 nm of the contact. The lowest four, of those within 0.4 J/m² of the lowest, are relaxed in r²SCAN with PAW at 480 eV. Each alternates semiconductor and contact, with no vacuum and two interfaces, which are searched separately. Unless the face is polar, its barrier is the mean of the two. The electrostatic potential in the semiconductor's middle places the bulk's HSE06 band edges against r²SCAN's Fermi level, and the result is the mean over the cells. A cell's k-mesh is shifted to leave out the zone's centre and its other high-symmetry points, so that r²SCAN's narrow gap holds the Fermi level back less. VASP supplied the edges' small steps from the k-mesh to the true extrema, and the valence edge's rise by spin–orbit coupling.", "check_against_measurements": {"summary": "This method failed its comparison with measurements on such contacts. Against 8 published barriers of cleanly laid or reacted contacts on bare 6H-SiC, it was 0.39 eV off (root mean square), and 0.18 eV too high on average. Seven more, on oxygen-covered 3C-SiC, were 0.71 eV too low. Over all 15, the difference between two contacts was 0.51 eV off, which is worse than the 0.41 eV of predicting none, and had the right sign in only 12 of 23 pairs that differ by 0.2 eV or more. Most compounds, and interface energies, are unchecked. The calculated gaps are 0.11 to 0.14 eV under the measured ones in Hara's thesis (Kyoto University). So these values are this method's, and aren't known to be a real contact's.", "properties": {}}, "no_result": "2 of its 2 cells gave no result, as their electrons didn't reach self-consistency, their distances or energies were impossible, or their runs were lost.", "run_times": ["structure search with the learned potential PET-MAD, 3 runs (192 to 209 atoms): 718 to 1,266 s each on 16 vCPUs (AMD EPYC, Intel Xeon)."]}